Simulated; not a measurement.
{"material": "ScPd", "space_group": "Pm-3m (221)", "method": "Plane-wave PAW DFT in our DFT code, on a perfect, fully ordered crystal, which may really be disordered, or stable only at another pressure or temperature. The main method, r²SCAN, relaxed it at 0 K within its space group, and searched its primitive cell for a lower electronic or magnetic state. Its Fermi surface is in r²SCAN, PBEsol, LAK (the meta-GGA of Lebeda, Aschebrock and Kümmel), HSE06 and r²SCAN with spin–orbit coupling, all from that structure and any moments, with no further search. Spin–orbit coupling is left out unless it's named. The interpolated bands were cut into sheets at a row of energies, for a thermal mean at 295 K, and Chambers's formula was summed over the electrons' semiclassical orbits on them, without magnetic breakdown. Except in any section on phonons, the scattering isn't calculated. Every state is assumed to have either the same mean free path λ or the same relaxation time, whose size then cancels from the weak-field Hall coefficient.", "definitions": "The Hall tensor R is that of E = (R B) × J, and is negative for electrons. Its mean is a third of its trace. The Hall density is 1/|eR|, from that mean, and counts the carriers only for a single round pocket. ρλ is the resistivity times an equal path, and its mean is that of the mean conductivity. The Hall mobility is the size of the mean R over the mean resistivity, so in an anisotropic metal it mixes directions. It's left out where the anisotropy is extreme, or puts it above the mobility for every choice of axes. The ballistic conductance is per area of the named plane. x lies along a, y in the plane of a and b, and z at right angles to both.", "tests": "Our tests, as shares of a Hall tensor's largest component (or of 0.5e-10 m³/C, if that is more), for assumed scattering: in the main method, finer meshes and sheets moved about 4,000 metals' tensors at 0 K by a median 0.3%, about one in 100 by over 10%, and the worst by 56%. Our own sum over the triangles stands in for the orbits where the usual sheets failed, where ρλ differs over tenfold between directions, or where the tensors at 0 and 295 K lie very far apart. In PBEsol, VASP with BoltzTraP2 repeated 131 cells of up to 8 atoms within a median 2.5% for equal paths and 5% for equal times, though a tenth were over about 20% off, and the worst 73%. The finer settings moved the mean transverse magnetoresistance at 100 T nm by a median 0.3% of itself and up to 20%, where it's over 0.001%. HSE06's k-mesh is twice as coarse as the others', and neither it nor the phonons' meshes were tested.", "lab_check": "Our Hall coefficients missed their lab check, which was fixed beforehand for equal paths. In 15 nonmagnetic compounds at room temperature, two of them silicides and none an aluminide, the main method's differed from the measured ones by a median 59%, with one sign wrong, and 5 of 14 elements' signs were wrong too. For equal times the compounds' differed by 57%, with no sign wrong. With the phonons' own scattering they differed by 39%, with no sign wrong, in the 14 that gave a value. Most of the measurements are of films or were read off figures, and three doubtful ones were left out. Other studies of three of our worst misses, which we looked for only afterwards, differ from those used by up to tenfold and lie nearer to ours, so these figures may overstate our errors up to twofold.", "series": ["The Pd–Sc system: Hall coefficients", "Crystals in Pm-3m with 1 Pd and 1 X in the primitive cell: Hall coefficients", "Crystals in Pm-3m with 1 Sc and 1 X in the primitive cell: Hall coefficients"], "doubts": ["Some of these results are doubtful; see the notes after them."], "with_the_phonons'_scattering": {"method": "The linearised Boltzmann equation was solved at 295 K, at each functional's own 0 K lattice and without spin–orbit coupling, with harmonic phonons and their couplings from density-functional perturbation theory. It leaves out thermal expansion, anharmonicity, defects and all other scattering. The mean free path is ρλ over the resistivity, averaged over three axes.", "doubts": ["Some of these results are doubtful; see the notes after them."], "by_method": {"r²SCAN": {"Hall_coefficient_1e-10_m3_C": -0.225, "resistivity_uohm_cm": 10.2, "mean_free_path_nm": 7.67, "Hall_mobility_cm2_V_s": 2.2, "cell_lengths_A": [3.294, 3.294, 3.294]}, "PBEsol": {"Hall_coefficient_1e-10_m3_C": -0.386, "resistivity_uohm_cm": 11.6, "mean_free_path_nm": 6.57, "Hall_mobility_cm2_V_s": 3.3, "cell_lengths_A": [3.267, 3.267, 3.267]}, "RPBE": {"Hall_coefficient_1e-10_m3_C": -0.348, "resistivity_uohm_cm": 10.4, "mean_free_path_nm": 7.78, "Hall_mobility_cm2_V_s": 3.3, "cell_lengths_A": [3.348, 3.348, 3.348]}}, "the_resistivity's_lab_check": "This method missed its lab check. At room temperature the main method differed from the measured phonon-limited resistivities of 10 compounds by a factor of 1.6 on average (7 too low). Studies of one compound can differ by 70%. It differed from 16 less certain values, most of which include defects' resistance, by a factor of 1.9 on average (15 too low).", "notes_on_the_results": {"doubts": ["In RPBE the program warned that its phonons hadn't converged with their meshes."]}}, "Hall_coefficient_at_295_K_for_assumed_scattering_1e-10_m3_C": {"r²SCAN": {"equal_mean_free_paths": -0.466, "equal_relaxation_times": -0.374}, "PBEsol": {"equal_mean_free_paths": -0.605, "equal_relaxation_times": -0.445}, "LAK": {"equal_mean_free_paths": -0.4, "equal_relaxation_times": -0.307}, "HSE06": {"equal_mean_free_paths": -0.403, "equal_relaxation_times": -0.329}, "r²SCAN with spin–orbit coupling": {"equal_mean_free_paths": -0.422, "equal_relaxation_times": -0.374}}, "its_mean_for_equal_paths": {"sign": "All 5 methods with a value have it negative, though they share that assumption.", "range_across_methods_1e-10_m3_C": 0.205, "as_percent_of_their_mean_size": 45.0}, "from_that_mean": {"r²SCAN": {"sign": "as of electrons", "Hall_density_1e22_per_cm3": 13.4, "Hall_density_per_atom": 2.4, "Hall_mobility_for_each_nm_of_path_cm2_V_s": 0.593}, "PBEsol": {"sign": "as of electrons", "Hall_density_1e22_per_cm3": 10.3, "Hall_density_per_atom": 1.84, "Hall_mobility_for_each_nm_of_path_cm2_V_s": 0.776}, "LAK": {"sign": "as of electrons", "Hall_density_1e22_per_cm3": 15.6, "Hall_density_per_atom": 2.79, "Hall_mobility_for_each_nm_of_path_cm2_V_s": 0.51}, "HSE06": {"sign": "as of electrons", "Hall_density_1e22_per_cm3": 15.5, "Hall_density_per_atom": 2.77, "Hall_mobility_for_each_nm_of_path_cm2_V_s": 0.515}, "r²SCAN with spin–orbit coupling": {"sign": "as of electrons", "Hall_density_1e22_per_cm3": 14.8, "Hall_density_per_atom": 2.64, "Hall_mobility_for_each_nm_of_path_cm2_V_s": 0.532}}, "by_band_in_r²SCAN_for_equal_paths": {"about": "The bands near the Fermi level, upwards in energy, but for those with next to no part. Two that a screw axis sticks together on a face of the zone count as one.", "bands": [{"percent_of_the_conductivity": 82.3, "part_of_the_mean_Hall_coefficient_1e-10_m3_C": -0.002}, {"percent_of_the_conductivity": 17.7, "part_of_the_mean_Hall_coefficient_1e-10_m3_C": -0.463}]}, "magnetoresistance": {"about": "The rise of the resistivity in a field, in % and to no finer than 0.001, for equal paths. It depends only on the field times the path. A mean is over fields and currents along x, y and z. These values have no lab check.", "transverse_mean": {"r²SCAN": {"100 T nm": 0.47, "1000 T nm": 14.0}, "PBEsol": {"100 T nm": 0.51, "1000 T nm": 14.0}, "LAK": {"100 T nm": 0.46, "1000 T nm": 14.0}, "HSE06": {"100 T nm": 0.46, "1000 T nm": 14.0}, "r²SCAN with spin–orbit coupling": {"100 T nm": 0.36, "1000 T nm": 14.0}}, "longitudinal_mean": {"r²SCAN": {"100 T nm": 0.34, "1000 T nm": 8.9}, "PBEsol": {"100 T nm": 0.37, "1000 T nm": 9.0}, "LAK": {"100 T nm": 0.31, "1000 T nm": 8.7}, "HSE06": {"100 T nm": 0.3, "1000 T nm": 8.6}, "r²SCAN with spin–orbit coupling": {"100 T nm": 0.22, "1000 T nm": 8.2}}}, "Fermi_surface": {"r²SCAN": {"rho_lambda_1e-16_ohm_m2": 7.84, "mean_speed_1e5_m_s": 7.34, "ballistic_conductance_1e15_S_m2": {"(001)": 0.845, "(110)": 0.961, "(111)": 1.02}}, "PBEsol": {"rho_lambda_1e-16_ohm_m2": 7.8, "mean_speed_1e5_m_s": 6.8, "ballistic_conductance_1e15_S_m2": {"(001)": 0.854, "(110)": 0.967, "(111)": 1.02}}, "LAK": {"rho_lambda_1e-16_ohm_m2": 7.83, "mean_speed_1e5_m_s": 7.49, "ballistic_conductance_1e15_S_m2": {"(001)": 0.841, "(110)": 0.962, "(111)": 1.02}}, "HSE06": {"rho_lambda_1e-16_ohm_m2": 7.82, "mean_speed_1e5_m_s": 8.75, "ballistic_conductance_1e15_S_m2": {"(001)": 0.844, "(110)": 0.965, "(111)": 1.02}}, "r²SCAN with spin–orbit coupling": {"rho_lambda_1e-16_ohm_m2": 7.93, "mean_speed_1e5_m_s": 7.29, "ballistic_conductance_1e15_S_m2": {"(001)": 0.835, "(110)": 0.95, "(111)": 1.01}}}, "at_0_K": {"Hall_coefficient_1e-10_m3_C": {"r²SCAN": {"equal_mean_free_paths": -0.464, "equal_relaxation_times": -0.373}}, "largest_change_of_a_component_with_finer_meshes_and_sheets_in_r²SCAN": {"equal_mean_free_paths": {"1e-10_m3_C": 0.0, "percent_of_the_largest_component": 0.0}, "equal_relaxation_times": {"1e-10_m3_C": 0.0, "percent_of_the_largest_component": 0.1}}}, "copper_calculated_likewise": {"Hall_coefficient_at_295_K_1e-10_m3_C": {"with_the_phonons'_scattering": {"r²SCAN": -0.399, "PBEsol": -0.389, "RPBE": -0.477}, "equal_mean_free_paths": {"r²SCAN": -0.357, "PBEsol": -0.358, "LAK": -0.35, "HSE06": -0.375}, "equal_relaxation_times": {"r²SCAN": -0.452, "PBEsol": -0.453, "LAK": -0.444, "HSE06": -0.472}}, "transverse_magnetoresistance_at_100_T_nm_percent": {"r²SCAN": 0.027, "PBEsol": 0.027, "LAK": 0.027, "HSE06": 0.028}}, "structure_in_r²SCAN": {"conventional_cell": {"lengths_A": [3.294, 3.294, 3.294], "angles_deg": [90.0, 90.0, 90.0]}, "primitive_vectors_A": [[3.294, 0.0, 0.0], [0.0, 3.294, 0.0], [0.0, 0.0, 3.294]], "fractional_sites": [["Sc", 0.0, 0.0, 0.0], ["Pd", 0.5, 0.5, 0.5]]}, "notes_on_the_results": {"doubts": ["In HSE06 the program warned of a possible lower state, with a gap or unpaired spins, though true metals can get that warning too. None was searched for."]}, "run_times": ["r²SCAN relaxation of the crystal, with a search for lower electronic states, in our DFT code (2 atoms): 17 s on 32 vCPUs (AMD EPYC).", "r²SCAN Fermi sheets at 295 K, with their orbits in a magnetic field, in our DFT code (2 atoms): 80 s on 16 vCPUs (Intel Xeon).", "r²SCAN Fermi sheets at 0 K, with their orbits in a magnetic field, in our DFT code, 2 runs (2 atoms): 8 to 11 s each on 16 vCPUs (AMD EPYC, AMD EPYC 9R45).", "PBEsol Fermi sheets at 295 K, with their orbits in a magnetic field, in our DFT code (2 atoms): 39 s on 16 vCPUs (AMD EPYC).", "LAK Fermi sheets at 295 K, with their orbits in a magnetic field, in our DFT code (2 atoms): 49 s on 16 vCPUs (AMD EPYC 9755).", "HSE06 Fermi sheets at 295 K, with their orbits in a magnetic field, in our DFT code (2 atoms): 58 s on 16 vCPUs (Intel Xeon).", "r²SCAN with spin–orbit coupling Fermi sheets at 295 K, with their orbits in a magnetic field, in our DFT code (2 atoms): 37 s on 16 vCPUs (AMD EPYC).", "r²SCAN phonons and their Hall coefficient, in our DFT code (2 atoms): 244 s on 32 vCPUs (AMD EPYC).", "PBEsol relaxation of the crystal, with a search for lower electronic states, in our DFT code (2 atoms): 10 s on 32 vCPUs (AMD EPYC).", "PBEsol phonons and their Hall coefficient, in our DFT code (2 atoms): 396 s on 32 vCPUs (Intel Xeon).", "RPBE relaxation of the crystal, with a search for lower electronic states, in our DFT code (2 atoms): 12 s on 32 vCPUs (AMD EPYC).", "RPBE phonons and their Hall coefficient, in our DFT code (2 atoms): 107 s on 32 vCPUs (AMD EPYC)."]}